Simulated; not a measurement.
{"molecule": "CH3CO", "what": "The cross section and rate for the ionisation of acetyl radical by electrons, with its polarisability, in the gas", "formula": "C2H3O", "smiles": "C[C]=O", "about": "Each species is calculated as one molecule in vacuum, in its lowest form found. Molecules are chosen to fill series, and some have never been made.", "series": ["The ions of the acyl radicals XCO, in the gas"], "method": {"structure": "The lowest form found of the neutral, a doublet, from starts that the learned potential OrbMol-v2 proposed. It was relaxed in ωB97X-D3(BJ), in PySCF.", "cross_section": "The binary-encounter-Bethe (BEB) model of Kim and Rudd (Phys. Rev. A 50, 3954), a formula with no fitted constant, on the binding and kinetic energies of Hartree–Fock orbitals from PySCF 2.15.1. Those are in def2-TZVP. The level with the largest share (99%) of the orbital that ωB97X-D3(BJ)'s ion lacks is moved to ωB97M-V's vertical ionisation energy, as is any that lies above that, and the others keep Hartree–Fock's energies, which are often too deep. The rates depend strongly on those levels, so they're rougher than the peak. It's the total over all the ions that a collision gives, but leaves out excitation followed by autoionisation. Orbitals of like energies are listed together.", "on_G₀W₀'s_levels": "The same sum, on ωB97X-D3(BJ)'s orbitals in that basis, with their binding energies from PySCF's G₀W₀ (density-fitted, by analytic continuation), and with no level moved. Each estimates a band of the photoelectron spectrum, without spin–orbit coupling, though beyond about 20 eV a real band often breaks up into satellites. Levels that DFT puts deeper than 40 eV only keep DFT's energies, and are marked so. A level's make-up is Löwdin's, in the free atoms' orbitals. Each spin has levels of its own, which only roughly stand for the ion's multiplets.", "dipole_and_polarisability": "ωB97M-V without its VV10 term, in PySCF, with all electrons in x2c-TZVPPall and diffuse functions. The polarisability is the electronic part alone, from the dipole in small static fields."}, "checks_against_measurements": ["On 13 measured peak cross sections of main-group molecules (etchants, CO2 and halides of Si, Ga, Ge and Sn), BEB on Hartree–Fock's levels is off by a mean of 1.54 Å² (20.6%), and it misses the limits that were set beforehand (20% in values, 50% in their differences, and 85% of those with the right sign). Its mean signed error is -9.8%, and its largest is 3.71 Å². Its differences between related molecules are 38% off, and 10 of the 11 that are clearly not zero have the right sign. On those 13, BEB on G₀W₀'s levels is off by 22.7%, and misses the limits too. On 7 more (alcohols, oxides of nitrogen and C2H2), which are too few to judge, the two are off by 12.5% and 20.6%, or 16.1% and 19.5% with a rough value for SiMe4.", "The rates, and the cross sections away from the peak, aren't checked.", "On 240 measured photoelectron bands up to 20 eV, of 50 small closed-shell molecules with no metal (matched in order), G₀W₀ is off by a mean of 0.24 eV (1.6%) and at most 1.0 eV, which passes the limit of 3% that was set beforehand. On 58 measured first bands of closed shells, many with heavy atoms, G₀W₀ is off by a mean of 0.15 eV (1.3%) and at most 0.5 eV, which passes the limit of 3% that was set beforehand. Radicals' aren't checked.", "On 16 measured polarisabilities (of hydrides, halides, three metallocenes and OsO4), ωB97M-V is off by a mean of 0.31 Å³ (3.6%), which passes the limit of 6% that was set beforehand, as do its trends. It had no case like this one, so this counts as unchecked."], "vertical_ionisation_energy_eV": {"ωB97M-V": 8.42, "PBE0-D3(BJ)": 8.61, "r²SCAN-D4": 8.56, "B2GP-PLYP-D3(BJ)": 8.37, "CCSD(T)": 8.27}, "Hartree–Fock_orbitals_[binding_eV,kinetic_eV,electrons]": [[9.9, 51.8, 1, "moved to the ionisation energy"], [13.5, 50.6, 1], [14.6, 46.6, 2], [15.5, 39.9, 1], [16.7, 31.1, 2], [16.9, 30.7, 1], [16.9, 43.9, 1], [17.8, 47.4, 1], [18.4, 44.6, 1], [19.9, 61.2, 1], [21.1, 57.7, 1], [27.5, 36.8, 1], [28.2, 38.8, 1], [38.9, 75.0, 2], [307.4, 436.0, 4], [560.2, 794.4, 2]], "BEB_cross_section_Å²": {"10 eV": 0.115, "12 eV": 0.259, "15 eV": 0.493, "20 eV": 1.42, "30 eV": 3.27, "50 eV": 5.04, "70 eV": 5.59, "100 eV": 5.64, "200 eV": 4.69, "500 eV": 2.86, "1000 eV": 1.76}, "its_peak": {"eV": 86, "Å²": 5.68}, "BEB_rate_coefficient_for_Maxwellian_electrons_m³_per_s": {"kT = 2 eV": {"value": 1.4e-16, "with_the_methods'_highest_and_lowest_ionisation_energies": [1.2e-16, 1.5e-16]}, "kT = 3 eV": {"value": 9.1e-16, "with_the_methods'_highest_and_lowest_ionisation_energies": [8.5e-16, 9.6e-16]}, "kT = 5 eV": {"value": 5.7e-15, "with_the_methods'_highest_and_lowest_ionisation_energies": [5.5e-15, 5.9e-15]}, "kT = 10 eV": {"value": 3.3e-14, "with_the_methods'_highest_and_lowest_ionisation_energies": [3.2e-14, 3.3e-14]}}, "on_G₀W₀'s_levels": {"G₀W₀_levels_[binding_eV,kinetic_eV,electrons,make-up]": [[8.6, 52.7, 1, "45% C 2p, 33% O 2p"], [13.1, 50.7, 1, "54% O 2p, 29% C 2p"], [14.2, 46.9, 3, "46% O 2p, 34% C 2p"], [15.7, 50.7, 1, "42% C 2p, 41% O 2p"], [16.1, 32.3, 3, "56% C 2p, 22% H 1s"], [16.3, 48.2, 1, "42% C 2p, 33% O 2p"], [16.5, 40.3, 1, "49% C 2p, 34% O 2p"], [18.1, 58.2, 1, "35% O 2p, 21% C 2p"], [18.8, 57.0, 1, "31% O 2p, 22% C 2s"], [24.7, 38.8, 2, "52% C 2s, 27% H 1s"], [33.5, 76.2, 2, "57% O 2s"], [281.2, 435.4, 4, "99% C 1s", "DFT's"], [524.0, 793.8, 2, "100% O 1s", "DFT's"]], "BEB_cross_section_Å²": {"10 eV": 0.1, "12 eV": 0.239, "15 eV": 0.518, "20 eV": 1.67, "30 eV": 3.69, "50 eV": 5.57, "70 eV": 6.12, "100 eV": 6.14, "200 eV": 5.07, "500 eV": 3.07, "1000 eV": 1.89}, "its_peak": {"eV": 84, "Å²": 6.19}, "BEB_rate_coefficient_for_Maxwellian_electrons_m³_per_s": {"kT = 2 eV": 1.3e-16, "kT = 3 eV": 9.5e-16, "kT = 5 eV": 6.3e-15, "kT = 10 eV": 3.6e-14}, "agreement": "Its first level, at 8.55 eV, is 2% above ωB97M-V's vertical ionisation energy. Its peak is 9% above that on Hartree–Fock's levels, and its rate at kT = 3 eV is 5% above theirs."}, "in_ωB97M-V": {"dipole_moment_D": 2.57, "mean_polarisability_Å³": 4.53}, "atoms_in_ωB97X-D3(BJ)_Å": "C 0.000 0.000 0.000; C 1.401 -0.555 0.114; O 2.413 -0.066 -0.237; H -0.599 -0.697 -0.589; H -0.436 0.048 0.999; H 0.010 0.989 -0.465", "run_times": ["ωB97X-D3(BJ) relaxations of a neutral species, with its vibrations, and its single points in four functionals and with spin–orbit coupling, and its ions at that structure, its Hartree–Fock orbitals and its dipole in small fields, in PySCF (6 atoms): 189 s on 4 vCPUs (AMD EPYC).", "ωB97X-D3(BJ) single points of a neutral and its cation, with the neutral's Hartree–Fock orbitals and G0W0 levels, in PySCF (6 atoms): 15 s on 4 vCPUs (AMD EPYC)."]}